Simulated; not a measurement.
{"step": "SiH2F* → SiH2* + F*", "face": "NbSi₂(10-12)", "about": "Part of a network of reactions for the thermal atomic layer deposition of NbSi2 on itself. The slab was cut from the crystal at rev-vdW-DF2's lattice (a = 4.810, c = 6.607 Å), and is 7.6 Å thick, with its lowest 52% of atoms held and Si outermost. In rev-vdW-DF2 it had the lowest surface energy, by only 1 to 3%, of 24 endings of 6 low-index faces that aren't polar, each in its smallest cell, at chemical potentials midway between those of the film's equilibria with its two neighbouring solids. In rev-vdW-DF2's tests of this slab with Cl, CO and an adatom, a finer k-mesh than the energies' moved an energy of adsorption by up to 0.006 eV (0.5%), a wider cell (where the site was the same) by 0.01 eV (1.0%), and more held layers by 0.03 eV (2.5%), where the percentages are of those energies' mean size.", "method": "Plane-wave PAW DFT in our DFT code. rev-vdW-DF2 made the structures and vibrations, from starts that learned potentials proposed, and r²SCAN+rVV10, optB88-vdW and RPBE are single points on those structures. optB88-vdW is close kin to rev-vdW-DF2, so their agreement shows little, and RPBE has no dispersion, so it binds large fragments too weakly. A star marks what is adsorbed. Each fragment is alone in its cell on a clean face, where a film that grows is crowded and rough. Energies are electronic, with no zero-point energy unless they say so. The slab is Nb27Si60, with its lowest 45 atoms held, in a cell of 1.53 nm² by 22.5 Å, with a dipole correction. Its k-mesh is 2×2 shifted for structures and 3×3 shifted for energies, which are extrapolated from a Gaussian smearing of 0.2 eV. Each energy had a search for lower electronic states. rev-vdW-DF2's also tested for a magnet, and the other methods have spin only where it found one. Wavenumbers are with the slab held still, so by the reduced mass the stretch of a bond to one of its atoms is too low, by up to about half where that atom is much the lighter. Reactants and products are each at their lowest found, and apart, from runs that aren't among those timed here. Atoms count as bonded within 1.22 times the sum of their covalent radii plus 0.1 Å, and hollows of different stacking aren't told apart.", "search": "The learned potential PET-MAD began 18 scans and 40 guesses with the bonds half made, and refined the lowest, which it also tried at 24 other places. Another learned potential climbed from 32 copies of the lowest tops. DFT tried 3 of the lowest paths, and a lower one may exist. Moves between sites and conformers are taken to be faster than the step. One calculator jumped between all these structures, which is the likely cause of any warning on its trajectory's energy.", "known_errors": ["Against 15 barriers of small molecules on Ru, Rh, Ir and NiAl, derived from measurements (three are those of functionals that match molecular beams, one of them RPBE), the mean absolute error was 0.41 eV (46% of the mean size) in rev-vdW-DF2, 0.50 (55%) in r²SCAN+rVV10, 0.35 (39%) in optB88-vdW and 0.16 (18%) in RPBE. On average rev-vdW-DF2 put the 7 from the gas 0.56 eV (77%) too low, the 5 splittings on the surface 0.29 eV (31%) too low and the 3 recombinations 0.28 eV (22%) too high. In rev-vdW-DF2, 29 differences between them of over 0.2 eV (0.87 on average) were 58% off, and 86% had the right sign. So rev-vdW-DF2 missed our pass mark (0.2 eV and 25%, with differences under 50% off and 85% right in sign). RPBE met it. Trends between faces are barely tested. No measured case had a halogen, a precursor or a large ligand, or was on Mo or a silicide.", "A random 162 steps were searched again on PET-MAD alone, about three times as hard and from another seed. In rev-vdW-DF2 its top was over 0.1 eV lower (about 14% of a typical barrier) in 24, and that much higher in 11. Only 10 of the lower ones were converged saddles that lead to the products, and those were at most 0.5 eV lower.", "As a test of the program alone, VASP made r²SCAN+rVV10 single points on the same structures for 1099 steps of smaller fragments without spin. Its barriers differed from our DFT code's by a mean 0.004 eV (0.6% of their mean size), and by at most 0.03."], "outcome": "The top is a saddle that was converged on DFT's forces, with a negative curvature along its mode. DFT relaxations from its two sides gave the structures before and after it. Those could stop at 0.05 eV/Å, so either may be a shelf and no true minimum.", "top_above_the_reactants_eV": {"rev-vdW-DF2": 0.29, "r²SCAN+rVV10": 0.41, "optB88-vdW": 0.31, "RPBE": 0.41, "range": "0.12 eV, 34% of their mean size (0.12 eV without RPBE)"}, "reaction_energy_eV": {"rev-vdW-DF2": -0.14, "r²SCAN+rVV10": -0.15, "optB88-vdW": 0.0, "RPBE": -0.07, "range": "0.15 eV, of values near zero (0.15 eV without RPBE)", "signs": "too near zero to tell"}, "rates": {"about": "By transition-state theory, at kT/h over the highest in free energy of the top and the two sides, with no tunnelling, diffusion or count of equivalent paths. Where two fragments meet, a constant is per site, and is to be multiplied by both coverages. The adsorbate's atoms vibrate harmonically on a rigid slab, with imaginary modes and those under 50 cm⁻¹ raised to that, which understates the entropy of what is loosely bound.", "°C": [200, 300, 400], "forward": {"rev-vdW-DF2_zero_point_change_to_the_top_eV": -0.02, "rev-vdW-DF2_prefactor_over_the_top_at_300_°C_per_s": "2.1e+12", "log10_rate_constant_per_s": {"rev-vdW-DF2": [9.5, 10.0, 10.3], "r²SCAN+rVV10": [8.2, 8.9, 9.4], "optB88-vdW": [9.2, 9.8, 10.2], "RPBE": [8.2, 8.9, 9.4], "range": [1.3, 1.1, 0.9], "range_without_RPBE": [1.3, 1.1, 0.9]}}, "backward": {"rev-vdW-DF2_zero_point_change_to_the_top_eV": 0.03, "rev-vdW-DF2_prefactor_over_the_top_at_300_°C_per_s": "5.0e+12", "log10_rate_constant_per_s": {"rev-vdW-DF2": [7.9, 8.7, 9.3], "r²SCAN+rVV10": [6.4, 7.5, 8.3], "optB88-vdW": [9.1, 9.7, 10.1], "RPBE": [7.3, 8.2, 8.9], "range": [2.7, 2.2, 1.8], "range_without_RPBE": [2.7, 2.2, 1.8]}}}, "in_rev-vdW-DF2": {"apart": {"SiH2F*": "Si to 1 Nb and 1 Si; H to 1 Nb", "F*": "F to 1 Nb and 1 Si", "SiH2*": "Si to 2 Nb and 2 Si; H to 1 Nb"}, "along_the_path": {"before": {"eV_against_the_top_on_the_structures_mesh": -0.04, "parting_F1–Si2_Å": 1.67, "bonded": "Si to 2 Nb; H to 1 Nb"}, "top": {"eV_against_the_top_on_the_structures_mesh": 0.0, "parting_F1–Si2_Å": 1.77, "bonded": "F to 1 Si; Si to 2 Nb and 1 Si; H to 1 Nb"}, "after": {"eV_against_the_top_on_the_structures_mesh": -0.3, "parting_F1–Si2_Å": 3.17, "bonded": "F to 1 Si; Si to 2 Nb and 2 Si; H to 1 Nb"}}, "at_the_top": {"bonds_to_the_slab_Å": {"F1–Si(s)": [2.09], "Si2–Nb(s)": [2.62, 2.69], "Si2–Si(s)": [2.8], "H4–Nb(s)": [1.95]}, "own_bonds_Å": {"F1–Si2": 1.77, "Si2–H3": 1.49, "Si2–H4": 1.62}, "bader_charge_e": -0.67, "bader_charges_e": {"F1": -0.88, "Si2": 1.48, "H3": -0.64, "H4": -0.63}, "work_function_eV": {"clean": 4.98, "with_it": 4.96}, "d_band_centre_of_the_bonded_atoms_when_clean_eV": 0.6, "largest_move_of_a_slab_atom_Å": 1.2, "wavenumbers_cm-1": "64i 122 150 202 289 486 516 679 784 1344 1472 2141", "structure_Å": "F1 0.00 0.00 1.59; Si2 0.93 1.24 0.73; H3 1.18 2.11 1.92; H4 2.21 0.25 0.69; Si(s) -0.86 -0.72 -0.17; Nb(s) -0.36 1.71 -1.51; Nb(s) 2.74 0.61 -1.15"}}, "notes_on_the_results": {"doubts": ["The top moves an atom of the slab by 1.2 Å, so it doesn't simply lie on the face as that was cut."]}, "run_times": ["a search for a fragment's poses with the learned potential PET-MAD (91 atoms): 121 s on 16 vCPUs (AMD EPYC).", "a search for a step's saddles with the learned potential PET-MAD (91 atoms): 380 s on 16 vCPUs (AMD EPYC).", "rev-vdW-DF2 search for a saddle and its ends in our DFT code, with the learned potential PET-MAD choosing the steps, 2 runs (91 atoms): 281 to 608 s each on 16 vCPUs (AMD EPYC).", "rev-vdW-DF2 relaxation of a slab in our DFT code (87 atoms): 33 s on 16 vCPUs (AMD EPYC).", "rev-vdW-DF2 single point on a slab in our DFT code, with a search for lower electronic states, 3 runs (87 to 91 atoms): 16 to 177 s each on 16 vCPUs (AMD EPYC).", "r²SCAN+rVV10 single point on a slab in our DFT code, with a search for lower electronic states, 2 runs (87 to 91 atoms): 113 to 126 s each on 16 vCPUs (AMD EPYC).", "optB88-vdW single point on a slab in our DFT code, with a search for lower electronic states, 2 runs (87 to 91 atoms): 36 to 39 s each on 16 vCPUs (AMD EPYC).", "RPBE single point on a slab in our DFT code, with a search for lower electronic states, 2 runs (87 to 91 atoms): 27 to 31 s each on 16 vCPUs (AMD EPYC).", "searches for saddles and their ends with a learned potential, and not DFT (91 atoms): 18 s on one shared H100.", "rev-vdW-DF2 force constants of an adsorbate by finite differences in our DFT code (91 atoms): 216 s on 16 vCPUs (AMD EPYC)."]}